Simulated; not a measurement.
{"formula": "BiInS3", "space_group": "Pnma", "property": "surface energy and band edges", "of": {"face": "(0 0 1)", "termination": "S, with Bi at 0.71 Å beneath it as cut"}, "method": {"name": "r²SCAN+rVV10 on a slab, with HSE06 for the band edges that are marked so", "program": "dft", "known_error": "In our tests on ten faces, ionisation energies were on average 0.4 eV off in HSE06 and 0.8 in r²SCAN, and up to 1.1 and 1.7 too low (MgO), and seven faces' affinities 0.3 and 0.4 eV off on average, and up to 0.9 and 1.2; the surface energy is untested."}, "notes": ["The cut breaks 5.5 Bi–S (3.02 Å) bonds per nm², for the two new faces together.", "The slab is bare and stoichiometric. A learned potential (PET-OMat) chose its cut and starting positions, from which r²SCAN+rVV10 relaxed it, with its middle held. A reconstruction may have been missed.", "The remaining notes are on the crystal's structure and ground state.", "Without spin–orbit coupling, the gap in r²SCAN+rVV10 of a compound of Pb, Bi or Po can be far wider than the real one, as it is in PbTe and Bi₂Te₃.", "With spin–orbit coupling a gap in r²SCAN+rVV10 is usually too narrow, so it needn't be nearer the real one than the gap without."], "caution": "The crystal's structure or ground state is in some doubt; see the notes after the results.", "structure": {"cell": {"a": 9.333, "b": 3.903, "c": 13.11}, "sites": [["Bi", "4c", 0.0166, 0.25, 0.155], ["In", "4c", 0.1571, 0.25, 0.5428], ["S", "4c", 0.1605, 0.25, 0.9776], ["S", "4c", 0.3053, 0.25, 0.7095], ["S", "4c", 0.4965, 0.25, 0.1153]], "relaxed_in": "r²SCAN+rVV10", "starting_structure": "a calculated one from the Alexandria database", "slab": {"atoms": 40, "thickness_A": 26.2, "surface_cell": {"a": 3.9, "b": 9.33, "gamma": 90.0}}}, "values": {"surface_energy_J_per_m2": 0.28, "ionisation_energy_eV": 6.2, "electron_affinity_eV": 4.47, "ionisation_energy_hse06_eV": 6.46, "electron_affinity_hse06_eV": 4.28, "gap_at_face_eV": 1.73, "tensile_surface_stress_averaged_over_directions_N_per_m": 0.2, "outer_atoms_move_out_from_slab_middle_A": {"S": 0.03}}, "ground_state": {"method": "r²SCAN+rVV10", "program": "dft", "energy_above_hull_meV_per_atom": 0, "magnetic_order": "none"}, "notes_on_the_results": {"notes": ["The values leave out spin–orbit coupling, which takes the crystal's gap from 1.73 to 1.41 eV, and can move both band edges.", "The remaining notes are on the crystal's structure and ground state.", "Learned potentials relaxed some other structures of this formula and put them higher, and DFT didn't calculate them, so one may still be lower."]}, "run_times": {"this_property": ["The learned potential PET-OMat, first guess at the structure, which DFT may not use (20 atoms): 13 s on 4 vCPUs (AMD EPYC).", "The learned potential PET-OMat, screening and relaxations of candidate slabs, 3 runs (at most 128 atoms): from 1.9 min (1 face) to 4.1 min (13 faces) on 16 vCPUs, summing to 10 min.", "r²SCAN+rVV10 relaxation in a fixed cell, 8 runs (cell with vacuum): from 13 s (20 atoms, 10 k-points, 6 steps) to 2.3 min (100 atoms, 6 k-points, 7 steps) on 16 vCPUs (AMD EPYC), summing to 8.6 min.", "r²SCAN+rVV10 single point, 5 runs (20 atoms): from 14 s (30 k-points) to 32 s (18 k-points, cell with vacuum) on 4 vCPUs (AMD EPYC), summing to 96 s.", "r²SCAN+rVV10 single point, 11 runs: from 11 s (40 atoms, 4 k-points, cell with vacuum) to 1.7 min (100 atoms, 8 k-points, cell with vacuum) on 16 vCPUs, summing to 6.8 min.", "r²SCAN+rVV10 single point with band energies, 4 runs (cell with vacuum): from 44 s (40 atoms, 18 k-points, bands at 21 k-points) to 2.9 min (100 atoms, 6 k-points, bands at 16 k-points) on 16 vCPUs (AMD EPYC), summing to 6.6 min.", "r²SCAN+rVV10 single point with band energies, 2 runs (20 atoms, 24 k-points, bands at 1 k-point): 12 to 13 s each on 4 vCPUs (AMD EPYC).", "HSE06 single point with band energies (20 atoms, 24 k-points, bands at 3 k-points): 22 s on 32 vCPUs (AMD EPYC).", "HSE06 single point, 3 runs (cell with vacuum): from 3.1 min (20 atoms, 8 k-points) to 53 min (60 atoms, 4 k-points) on 16 vCPUs, summing to 68 min.", "HSE06 single point (60 atoms, 5 k-points, cell with vacuum): 86 min on 32 vCPUs (AMD EPYC).", "Together these used 73 vCPU-hours.", "These runs were for 4 cuts of its faces together."]}}